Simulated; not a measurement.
{"formula": "SrGe2", "space_group": "P-3m1", "property": "Seebeck coefficient against doping and temperature", "of": {"carriers": "electrons"}, "method": {"name": "Boltzmann equation at a constant relaxation time, on HSE06's bands with spin–orbit coupling, as our own script fitted them to its levels and r²SCAN's", "program": "The DFT code and BoltzTraP2 26.3.1", "known_error": "In our tests on five undoped semimetals at 300 K, it had the wrong sign in two, and missed the measured coefficients by 8 to 79 μV/K, while it gave another, Fe₂VAl, a false gap of about 1 eV. In later tests with the DFT code on ScAs and WSi₂, whose bands overlap by over 1 eV, it had the right signs, and missed their small coefficients by up to 7 μV/K. Our only test on a doped crystal whose bands overlap by over 0.1 eV in r²SCAN was Cu₃SbSe₄, which is really a semiconductor, and there it missed measured coefficients by up to 370 μV/K."}, "notes": ["BoltzTraP2 interpolated the bands from 727 k-points that symmetry leaves distinct, and misses further points near the edges by about 1 meV.", "Each mass is that of one parabolic band with as many electrons and the same conductivity or Seebeck coefficient. Those are of the electrons alone, and count the undoped crystal's own among them.", "The values without an axis are for grains of all orientations side by side.", "While one sign of carrier conducts, the coefficient depends on how the relaxation time changes with energy, and not on its length. The second set of values has scattering in proportion to the density of states, which in doped crystals missed measurements by more, nearly always falling short, and sometimes had the wrong sign. Among undoped semimetals it had the measured sign in CoSi, NbP, NbAs, TaAs and ScAs, but on r²SCAN's bands not in Fe₂VAl.", "Doping only moves the Fermi level in the static crystal's bands, which is crude at 10²¹ per cm³. Phonon drag and polarons are left out, and whether the crystal can be so doped or so heated isn't calculated.", "The remaining notes are on the crystal's structure and ground state.", "The measured crystal that matches it was made under high pressure, and may be only metastable at normal pressure."], "caution": "Some of these results are doubtful; see the notes after them.", "values": {"net_doping_per_cm3": [1e+18, 1e+19, 1e+20, 1e+21], "seebeck_coefficient_microvolt_per_K": {"300 K": [-21, -21, -25, -23], "600 K": [-33, -34, -40, -50], "900 K": [-41, -42, -51, -73]}, "seebeck_coefficient_with_scattering_by_density_of_states_microvolt_per_K": {"300 K": [20, 19, 9, -13], "600 K": [41, 40, 31, -21], "900 K": [41, 41, 36, -18]}, "seebeck_coefficient_by_axis_microvolt_per_K": {"a": {"300 K": [-25, -26, -28, -24], "600 K": [-41, -41, -47, -51], "900 K": [-52, -53, -61, -75]}, "c": {"300 K": [3, 3, -2, -18], "600 K": [9, 8, 1, -39], "900 K": [16, 15, 5, -54]}}, "conductivity_over_relaxation_time_1e18_per_ohm_m_s": {"300 K": [52, 53, 57, 110], "600 K": [55, 55, 59, 110], "900 K": [59, 60, 63, 120]}, "conductivity_over_relaxation_time_by_axis_1e18_per_ohm_m_s": {"a": {"300 K": [66, 67, 74, 150], "600 K": [69, 70, 76, 150], "900 K": [74, 75, 80, 150]}, "c": {"300 K": [24, 24, 24, 33], "600 K": [26, 26, 26, 35], "900 K": [29, 29, 29, 37]}}, "undoped_seebeck_coefficient_microvolt_per_K": {"300 K": -21, "600 K": -33, "900 K": -41}, "undoped_seebeck_coefficient_with_scattering_by_density_of_states_microvolt_per_K": {"300 K": 20, "600 K": 41, "900 K": 41}, "undoped_seebeck_coefficient_by_axis_microvolt_per_K": {"a": {"300 K": -25, "600 K": -41, "900 K": -52}, "c": {"300 K": 3, "600 K": 9, "900 K": 16}}, "undoped_conductivity_over_relaxation_time_1e18_per_ohm_m_s": {"300 K": 52, "600 K": 55, "900 K": 59}, "undoped_conductivity_over_relaxation_time_by_axis_1e18_per_ohm_m_s": {"a": {"300 K": 66, "600 K": 69, "900 K": 74}, "c": {"300 K": 24, "600 K": 26, "900 K": 29}}, "undoped_carriers_of_each_sign_per_cm3": {"300 K": 1.6e+20, "600 K": 1.8e+20, "900 K": 2.2e+20}, "fermi_level_above_the_conduction_band_bottom_eV": {"300 K": [0.1, 0.1, 0.13, 0.31], "600 K": [0.08, 0.09, 0.11, 0.31], "900 K": [0.06, 0.07, 0.1, 0.3]}, "conductivity_mass_in_electron_masses": {"300 K": [0.25, 0.25, 0.26, 0.28], "600 K": [0.26, 0.26, 0.26, 0.28], "900 K": [0.27, 0.27, 0.27, 0.29]}, "seebeck_mass_in_electron_masses": {"300 K": [1.1, 1.1, 1.1, 1.2], "600 K": [1.1, 1.1, 1.1, 1.2], "900 K": [1.2, 1.2, 1.2, 1.2]}, "highest_power_factor_over_relaxation_time_1e10_W_per_m_K2_s": {"300 K": 6.0, "600 K": 28, "900 K": 61}, "doping_at_that_power_factor_per_cm3": {"300 K": 1e+21, "600 K": 1e+21, "900 K": 1e+21}, "seebeck_coefficient_at_that_power_factor_microvolt_per_K": {"300 K": -23, "600 K": -50, "900 K": -73}, "overlap_of_these_bands_eV": 0.37}, "structure": {"cell": {"a": 4.124, "c": 5.166}, "sites": [["Sr", "1a", 0, 0, 0], ["Ge", "2d", "1/3", "2/3", 0.4046]], "relaxed_in": "r²SCAN", "starting_structure": "a measured one from the Crystallography Open Database"}, "ground_state": {"method": "r²SCAN", "program": "dft", "energy_above_hull_meV_per_atom": 0, "magnetic_order": "none"}, "notes_on_the_results": {"notes": ["The bands are r²SCAN's, corrected by a fit to HSE06's own levels at 85 k-points. Near the edges the fit misses a point that is left out of it by about 18 meV, on average.", "The bands have an overlap of 0.37 eV, against an overlap of 0.32 eV in r²SCAN with spin–orbit coupling. A narrow gap or an overlap can change much with the method, and these results with it.", "Within 0.3 eV of their bottom, the conduction bands have minima at M (3 valleys) and at Γ (one valley, 0.28 eV higher). Near the valence band's top the fit misses one of HSE06's own levels by 27 meV. Valleys with a barrier of under 15 meV between them count as one.", "If the real crystal has a gap, even HSE06 may leave it too narrow or closed, since the structure was relaxed without one, which can move the bonds that set it.", "The undoped crystal's own electrons and holes change the coefficient by 10 μV/K or more up to 10²¹ per cm³ at 300 K, up to 10²¹ at 600 K and up to 10²¹ at 900 K, and the second set's often at heavier doping and lower temperature too. Those values hang on the overlap, and on giving electrons and holes the same relaxation time.", "The undoped values hang on the overlap, and the coefficient above all on the assumption that electrons and holes have the same relaxation time. At 300, 600 and 900 K the two sets disagree even in its sign, so the bands alone don't settle it.", "The highest power factor is sought among the dopings of 10¹⁷ to 10²¹ per cm³ that give the coefficient the carriers' own sign, and leave the Fermi level within 0.5 eV of the overlap. At 300, 600 and 900 K it is still rising at one of those limits. At 300, 600 and 900 K its coefficient is under 100 μV/K in size, so the carriers' own conduction of heat would leave a poor thermoelectric."]}, "run_times": {"this_property": ["r²SCAN+SOC single point with band energies, 4 runs (3 atoms, 800 k-points): from 9 s (bands at 62 k-points) to 15 s (bands at 263 k-points) on 16 vCPUs (AMD EPYC), summing to 50 s.", "r²SCAN+SOC single point with band energies, 4 runs (3 atoms, 800 k-points): from 14 s (bands at 5 k-points) to 16 s (bands at 34 k-points) on 4 vCPUs (AMD EPYC), summing to 60 s.", "Gaussian-process model of a hybrid's correction to the bands, 4 runs: 1 to 2 s each on 4 vCPUs, summing to 7 s.", "HSE06+SOC single point with band energies, 3 runs (3 atoms, 100 k-points, light settings): from 30 s (bands at 20 k-points) to 41 s (bands at 28 k-points) on 16 vCPUs (AMD EPYC), summing to 1.8 min.", "BoltzTraP2, band interpolation and Boltzmann transport (3 atoms, 5 bands, 727 irreducible k-points): 30 s on 4 vCPUs (Intel Xeon).", "BoltzTraP2, band interpolation and search for valleys (3 atoms, 5 bands, 727 irreducible k-points): 28 s on 4 vCPUs (Intel Xeon).", "Together these used 50 vCPU-minutes."]}}